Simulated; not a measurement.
{"formula": "Ti6ZnC4", "space_group": "Cmcm", "property": "plasma frequency and Fermi velocity", "method": {"name": "r²SCAN", "program": "The DFT code and BoltzTraP2 26.3.1", "known_error": "In our tests on 28 metals, its plasma frequencies missed the measured ones by 13% in the median and were mostly too high, most of all in the magnets Fe and FeSn, at 1.7 and 2.6 times the measured."}, "notes": ["BoltzTraP2 interpolated the bands from 408 irreducible k-points. The sums over the Fermi surface are at 300 K, without spin–orbit coupling. The plasma frequency is Drude's, unscreened. All electrons are taken to have one mean free path λ, which isn't calculated. Correlations that make electrons heavier are left out."], "values": {"plasma_frequency_eV": 2.76, "rms_fermi_velocity_1e5_m_per_s": 3.18, "resistivity_times_mean_free_path_1e-16_ohm_m2": 21.6, "lowest_plasma_frequency_eV": 1.91, "highest_plasma_frequency_eV": 3.53, "resistivity_times_mean_free_path_along_best_axis_1e-16_ohm_m2": 13.5, "resistivity_times_mean_free_path_along_worst_axis_1e-16_ohm_m2": 40.6}, "structure": {"cell": {"a": 3.115, "b": 10.325, "c": 16.296}, "sites": [["Ti", "4a", 0, 0, 0], ["Ti", "4c", 0, 0.1448, 0.25], ["Ti", "8f", 0, 0.2741, 0.5773], ["Ti", "8f", 0, 0.4655, 0.1487], ["Zn", "4c", 0, 0.8415, 0.25], ["C", "8f", 0, 0.091, 0.1219], ["C", "8f", 0, 0.3614, 0.0403]], "relaxed_in": "r²SCAN", "starting_structure": "a calculated one from the Alexandria database"}, "ground_state": {"method": "r²SCAN", "program": "dft", "energy_above_hull_meV_per_atom": 29, "magnetic_order": "none"}, "notes_on_the_results": {"notes": ["The plasma frequency is 3.53 eV along a, 2.59 along b and 1.91 along c, with a root mean square of 2.76. On their own k-mesh, these sums have 0.34 states per eV and atom at the Fermi level.", "The resistivity times λ is 13.5 × 10⁻¹⁶ Ω m² along a, 25.1 along b and 40.6 along c, with a harmonic mean of 21.6."]}, "run_times": {"this_property": ["r²SCAN single point with band energies, 5 runs (22 atoms, 216 k-points): from 16 s (bands at 72 k-points) to 69 s (bands at 170 k-points) on 16 vCPUs (AMD EPYC), summing to 3.5 min.", "BoltzTraP2, band interpolation and Boltzmann transport, 3 runs (22 atoms, 8 bands): from 3 s (72 irreducible k-points) to 4 s (408 irreducible k-points) on 4 vCPUs (AMD EPYC), summing to 10 s.", "Together these used 56 vCPU-minutes."]}}